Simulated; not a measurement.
{"formula": "GaAs", "space_group": "F-43m", "property": "point defect", "of": {"defect": "Bi on As's site"}, "method": {"name": "r²SCAN supercell at one k-point, searched from several starting structures in PBEsol, corrected for its size, and set against HSE06's band edges, with the energies of the states that are stable or nearly so from a larger supercell of 128 atoms", "program": "VASP 6.6.1, with our DFT code for the band edges and the permittivity, and pydefect 0.10.1 for the correction", "known_error": "This sort of defect wasn't checked systematically, but donors' levels deeper than 0.1 eV were 0.4 eV from measured ones on average, and anion vacancies' 0.6 eV; formation energies were 0.5 eV off for Schottky and Frenkel pairs, nearly all in halides, and a like calculation of neutral oxygen vacancies was 0.8 eV off; those tests had no larger supercell."}, "notes": ["Spin–orbit coupling is left out, and could move a level in the 6p shell of Bi by half an eV or more, though hardly one in its 6s shell."], "caution": "Some of these results are doubtful; see the notes after them.", "values": {"host_band_gap_eV": 1.35, "stable_charges": [0], "transition_levels": [], "formation_energy_with_fermi_level_at_valence_band_top_eV": {"+2": 0.96, "+1": 0.61, "0": 0.55}, "formation_energy_with_fermi_level_in_mid_gap_eV": 0.55, "growth_for_these_energies": {"favours_the_defect": "most", "chemical_potentials_from_elements_at_0_K_eV": {"Bi": -0.05, "As": -0.91}, "in_equilibrium_with": ["solid GaBi from the Materials Project"]}}, "structure": {"cell": {"a": 5.666}, "sites": [["Ga", "4a", 0, 0, 0], ["As", "4c", 0.25, 0.25, 0.25]], "relaxed_in": "r²SCAN", "starting_structure": "a measured one from the Crystallography Open Database"}, "ground_state": {"method": "r²SCAN", "program": "our DFT code", "energy_above_hull_meV_per_atom": 0, "magnetic_order": "none"}, "notes_on_the_results": {"notes": ["Charges from +2 to −2 were calculated, in a supercell of 54 atoms whose images lie 12.0 Å apart. There, at one mean-value k-point, away from Γ, VASP relaxed 13 defect structures with PBEsol, and then, with r²SCAN, the best at each charge that the defect held. A relaxation stops, often at its first step in the second functional, once it is predicted to gain under 4 meV more in the first or 8 meV in the second, and that gain is counted. One that runs out of steps may have up to 50 meV left. The size correction (after Kumagai and Oba) uses a static permittivity of 13.6.", "Aligned by the mean electrostatic potential, HSE06's valence-band top lies 0.16 eV below r²SCAN's, and its conduction-band bottom 0.25 eV above r²SCAN's, whose gap is 0.94 eV with the supercell's settings. Unless it is said below, a deep level stays put while those edges move, so its depth changes by that edge's shift.", "With r²SCAN, VASP also relaxed the states that are stable or nearly so in a larger supercell, of 128 atoms whose images lie 16.0 Å apart, and corrected them likewise. That changed their energies by −0.06 eV at +1 and −0.05 eV at 0. The results include those changes, while the structures and any other state's energy are the first cell's. Counting from the valence-band top, the first cell alone gave no level in the gap.", "The defect is neutral at every Fermi level, with no level in the gap. No positive state was found to be stable in the gap (though the crossing (+1/0) lies only 0.07 eV inside the valence band).", "At a charge of 0, it has 4 Ga at 2.62 Å, where As had 4 Ga at 2.45 Å.", "At a charge of +2 and +1, where it isn't stable, the last carriers may be the band's own, which only so small a cell holds near the defect. An electron that might trap itself beside it wasn't sought. Only the nearest neighbours are listed, so longer bonds may be left out.", "The remaining notes are on the crystal's structure and ground state.", "At its size, the gap in r²SCAN is typically 20 to 40% too narrow, by our tests, and can be under half the real one."]}, "run_times": {"this_property": ["Our DFT code, r²SCAN single point (2 atoms, 6×6×6 k-mesh): 3 s on 4 vCPUs (AMD EPYC).", "Our DFT code, HSE06 single point with band energies (2 atoms, 7×7×7 k-mesh, bands at 1 k-point): 8 s on 16 vCPUs (AMD EPYC).", "Our DFT code, r²SCAN single point with band energies (2 atoms, 7×7×7 k-mesh, bands at 4 k-points): 4 s on 4 vCPUs (AMD EPYC).", "Our DFT code, r²SCAN DFPT Γ-point phonons, permittivity and Born charges with their ground state (2 atoms, 8×8×8 k-mesh, 8×8×8 k-mesh for the density and further k-points of its own for the field's response): 16 s on 4 vCPUs (Intel Xeon).", "pydefect, finite-size charge corrections, 15 runs: 2 to 3 s each on 4 vCPUs (AMD EPYC), summing to 42 s.", "Its runs, timed or not, include those on the perfect crystal, and any on an element, but not those behind its hull of competing phases."]}}